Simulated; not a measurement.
{"title": "SiCl₂(g) + H* → SiHCl₂*, at a surface Ge atom on H-covered Ge(001)-2×1", "sort": "insertion in a surface bond", "process": "epitaxy on Ge from the vapour, or its doping, pretreatment or contamination", "equation": "SiCl₂(g) + H* → SiHCl₂*", "surface": "H-covered Ge(001)-2×1: rows of dimers, eight to a cell. Each dangling bond bears H. The site is a surface Ge atom. In the equation, * marks a group on the surface.", "molecules": ["dichlorosilylene"], "series": [{"series": "insertion in a surface bond, as the crystal changes (reaction: SiCl₂(g) + H* → SiHCl₂*; face: (001)-2×1; cover of the other sites: H)", "what_changes": "the crystal", "here": "Ge, at a surface Ge atom"}, {"series": "insertion in a surface bond, as the reaction changes (crystal: Ge; face: (001)-2×1; cover of the other sites: H; at a surface Ge atom)", "what_changes": "the reaction", "here": "SiCl₂(g) + H* → SiHCl₂*"}, {"series": "insertion in a surface bond, as the face changes (reaction: SiCl₂(g) + H* → SiHCl₂*; crystal: Ge; cover of the other sites: H; at a surface Ge atom)", "what_changes": "the face", "here": "(001)-2×1"}, {"series": "insertion in a surface bond, as the site's atoms change (reaction: SiCl₂(g) + H* → SiHCl₂*; crystal: Ge; face: (001)-2×1; cover of the other sites: H)", "what_changes": "the site's atoms", "here": "at a surface Ge atom"}], "method": {"slab": "The slab has 7 atomic layers, and was built at the bulk's r²SCAN+rVV10 lattice constants. Its lowest two layers are held, as is the underside's ending of H. The top's reconstruction and cover were chosen, and weren't tested against others. For this record DFT relaxed all but the 64 held atoms of the slab's 160 (Ge₁₁₂H₄₈), in a periodic cell of 16.00 by 16.00 Å at 90° (2.56 nm²) that is 25 Å high.", "dft": "Plane-wave PAW DFT in our DFT code, with a cutoff of 510 eV (around which the plane waves fade out), the single k-point (0.25, 0.25), Gaussian smearing of 0.02 eV and a dipole correction. Each gas is one molecule in a box, at the same cutoff. Structures were converged on r²SCAN+rVV10's own forces, to 0.03 eV/Å unless a doubt says otherwise, by our optimiser, in which a learned potential only chooses the next point. Each energy is then a single point with a search for lower electronic states, magnetic ones included. The values in HSE06-D3(BJ), rev-vdW-DF2, RPBE and ωB97M-V are such single points on r²SCAN+rVV10's structures, and not those methods' own minima or saddles. RPBE has no dispersion term, so can put a state that dispersion binds, as it does a large adsorbed molecule, far too high.", "search": "Paths were searched with the potential PET-MAD (PET-MAD-S 1.6, learned from r²SCAN without spin), with D3(BJ) added. From 1 choice of reacting atoms it relaxed 137 poses with the bonds half made, tried to climb from 22 of them to saddles, and drove the bonds from 10 other starts, and found 30 paths, repeats included. 6 of the lowest paths were then tried in DFT. The record gives one that runs downhill from the gas if there is one, and otherwise the lowest, preferring those without side reactions. Each saddle has a negative curvature in DFT, and was followed down on both sides. A lower path, or another reaction altogether, may exist. Any barrier between the gas and the path's start wasn't searched for in DFT.", "clusters": "A value “on a cluster” is the slab's in ωB97M-V, plus the named method's less ωB97M-V's on H10Cl2Ge4Si, which is cut from each structure around the reacting atoms, with H on its 8 cut bonds. A gas is its own cluster. Those runs are our DFT code's, all-electron and scalar-relativistic, with the functionals in x2c-TZVPPall with added diffuse functions, and with no counterpoise correction. CCSD(T) is on restricted Hartree–Fock orbitals, with a frozen core and frozen natural orbitals, in x2c-TZVPPall, and MP2 adds the step to x2c-QZVPPall with diffuse functions, without extrapolating. Whatever the cluster leaves out, such as most of a molecule's binding by dispersion, stays the hybrid's. As a test of the cut, the change from r²SCAN+rVV10 to ωB97M-V in the barrier differs by 0.08 eV between cluster and slab, or 12% of that value.", "zero_point_terms": "They are harmonic, from the vibrations of 9 atoms at and around the reacting bonds, with all the others held. Each is for r²SCAN+rVV10's own states, and needn't suit a method whose value is between others.", "warnings": "The optimiser's points go through the program's interface for dynamics, which can warn of a trajectory's energy whenever the search jumps to an unrelated structure. A real change of electronic state at a given structure shows against its single point, and is then listed as a doubt."}, "known_errors": ["This sort of step hasn't been checked against measurements. Where 17 of our saddles' energies from the gas were set against experiments, mostly for small molecules on silicon and metals, r²SCAN+rVV10 was off by 0.38 eV on average (70% of their mean size), and too low in 16. On the same structures the error was 0.30 eV (55%) in rev-vdW-DF2, 0.28 eV (51%) in RPBE.", "In 94 random steps of this kind, a second search with two to four times the tries found a path more than 0.1 eV lower, or one with no barrier, in 6, where barriers averaged 1.0 eV. Six slower ones hadn't ended, and neither search can find a mechanism that wasn't among its routes.", "On our structures, mostly of non-metals, VASP's single points repeated 133 of r²SCAN+rVV10's barriers to 0.008 eV on average (1% of their mean size), and 159 reaction energies to 0.012 eV (1%). A finer k-mesh moved such values by under 0.01 eV on average (under 1%), and by 0.17 eV at most.", "Energies are electronic ones, extrapolated to no smearing, with no zero-point, thermal or entropy terms and no spin–orbit coupling. They hold for this slab and coverage, and the slab's size wasn't varied for this case."], "reacting_bonds": {"site_and_mechanism": "the Si atom enters the Ge–H bond", "bonds_to_form": ["Si161–Ge11", "Si161–H159"], "bonds_to_break": ["Ge11–H159"]}, "outcome": "One saddle was found on the path.", "values": [{"quantity": "barrier", "definition": "The energy of the saddle less that of the adsorbed complex. The path itself starts 0.06 eV above the latter, and no barrier between those two was calculated.", "eV": {"r²SCAN+rVV10": 0.62, "CCSD(T) on a cluster": 0.79, "HSE06-D3(BJ)": 0.64, "rev-vdW-DF2": 0.66, "RPBE": 0.51, "ωB97M-V": 0.85}, "agreement": "The slab's 4 methods with dispersion span 0.23 eV, or 37% of r²SCAN+rVV10's value.", "zero_point_term_to_add_eV": {"r²SCAN+rVV10": -0.02}}, {"quantity": "saddle's energy from the gas", "definition": "The energy of the saddle less that of the reactants apart. It's negative where the saddle lies below the gas's level.", "eV": {"r²SCAN+rVV10": -0.1, "CCSD(T) on a cluster": 0.21, "HSE06-D3(BJ)": -0.22, "rev-vdW-DF2": 0.03, "RPBE": 0.66, "ωB97M-V": 0.27}, "agreement": "The slab's 4 methods with dispersion disagree on the sign, and span 0.49 eV. RPBE, without dispersion, has the opposite sign to r²SCAN+rVV10. CCSD(T) on a cluster has the opposite sign to r²SCAN+rVV10.", "zero_point_term_to_add_eV": {"r²SCAN+rVV10": -0.01}}, {"quantity": "reverse barrier", "definition": "The energy of the saddle less that of the path's end.", "eV": {"r²SCAN+rVV10": 2.1, "CCSD(T) on a cluster": 2.34, "HSE06-D3(BJ)": 2.11, "rev-vdW-DF2": 1.89, "RPBE": 1.88, "ωB97M-V": 2.28}, "agreement": "The slab's 4 methods with dispersion span 0.39 eV, or 19% of r²SCAN+rVV10's value.", "zero_point_term_to_add_eV": {"r²SCAN+rVV10": -0.08}}, {"quantity": "largest rise", "definition": "Each method's own largest rise from one state to a later one, between the reactants and the products, among the states that it calculated. In r²SCAN+rVV10 it's from the adsorbed complex to the saddle.", "eV": {"r²SCAN+rVV10": 0.62, "CCSD(T) on a cluster": 0.79, "HSE06-D3(BJ)": 0.64, "rev-vdW-DF2": 0.66, "RPBE": 0.66, "ωB97M-V": 0.85}, "agreement": "The slab's 4 methods with dispersion span 0.23 eV, or 37% of r²SCAN+rVV10's value.", "zero_point_term_to_add_eV": {"r²SCAN+rVV10": -0.02}}, {"quantity": "adsorption energy", "definition": "The energy of the adsorbed complex less that of the reactants apart. It's negative where the gas binds, before it reacts. Only places near the reacting sites were searched.", "eV": {"r²SCAN+rVV10": -0.73, "CCSD(T) on a cluster": -0.58, "HSE06-D3(BJ)": -0.87, "rev-vdW-DF2": -0.63, "RPBE": 0.15, "ωB97M-V": -0.58}, "agreement": "The slab's 4 methods with dispersion agree on the sign, and span 0.29 eV, or 40% of r²SCAN+rVV10's value. RPBE, without dispersion, has the opposite sign to r²SCAN+rVV10.", "zero_point_term_to_add_eV": {"r²SCAN+rVV10": 0.02}}, {"quantity": "reaction energy", "definition": "The energy of the path's end less that of the reactants apart. It's negative where the step releases energy. The product is the minimum in which this path ends, and may not be the lowest.", "eV": {"r²SCAN+rVV10": -2.2, "CCSD(T) on a cluster": -2.13, "HSE06-D3(BJ)": -2.33, "rev-vdW-DF2": -1.87, "RPBE": -1.22, "ωB97M-V": -2.0}, "agreement": "The slab's 4 methods with dispersion agree on the sign, and span 0.46 eV, or 21% of r²SCAN+rVV10's value. RPBE, without dispersion, has the same sign as r²SCAN+rVV10.", "zero_point_term_to_add_eV": {"r²SCAN+rVV10": 0.08}}], "rate_constants": {"about": "log₁₀ of rates in s⁻¹ over one saddle at one site, by harmonic transition-state theory. Each takes its method's energies, and r²SCAN+rVV10's quantum vibrations of the atoms that the zero-point terms cover, with those under 50 cm⁻¹ raised to that. The spread is that of the methods with dispersion. It isn't the whole error, since tunnelling, other paths, anharmonic motion and the other atoms' entropy are left out. None is given where a barrier is too low for the theory, or from a molecule that the method binds by under 3kT. They haven't been checked against measurements, and aren't rates of growth or etching.", "tables": [{"of": "From the gas over the saddle. It's for a free site and an ideal gas at 1 Torr, and holds while adsorbed molecules mostly desorb again. None is given where they would mostly fill the site.", "rates": [{"celsius": 300, "log10_per_second": {"r²SCAN+rVV10": 1.9, "CCSD(T) on a cluster": -0.9, "HSE06-D3(BJ)": 2.9, "rev-vdW-DF2": 0.8, "RPBE": -4.8, "ωB97M-V": -1.4}, "spread_in_decades": 4.3}, {"celsius": 400, "log10_per_second": {"r²SCAN+rVV10": 1.9, "CCSD(T) on a cluster": -0.5, "HSE06-D3(BJ)": 2.7, "rev-vdW-DF2": 0.9, "RPBE": -3.9, "ωB97M-V": -1.0}, "spread_in_decades": 3.7}, {"celsius": 500, "log10_per_second": {"r²SCAN+rVV10": 1.9, "CCSD(T) on a cluster": -0.2, "HSE06-D3(BJ)": 2.6, "rev-vdW-DF2": 1.0, "RPBE": -3.1, "ωB97M-V": -0.6}, "spread_in_decades": 3.2}]}, {"of": "From the adsorbed complex over the saddle. The molecule can desorb instead, so this doesn't rank gases by how readily they react.", "rates": [{"celsius": 300, "log10_per_second": {"r²SCAN+rVV10": 7.4, "CCSD(T) on a cluster": 5.9, "HSE06-D3(BJ)": 7.2, "rev-vdW-DF2": 7.1, "RPBE": null, "ωB97M-V": 5.4}, "spread_in_decades": 2.0}, {"celsius": 400, "log10_per_second": {"r²SCAN+rVV10": 8.2, "CCSD(T) on a cluster": 7.0, "HSE06-D3(BJ)": 8.0, "rev-vdW-DF2": 7.9, "RPBE": null, "ωB97M-V": 6.5}, "spread_in_decades": 1.7}, {"celsius": 500, "log10_per_second": {"r²SCAN+rVV10": 8.8, "CCSD(T) on a cluster": 7.7, "HSE06-D3(BJ)": 8.7, "rev-vdW-DF2": 8.6, "RPBE": null, "ωB97M-V": 7.3}, "spread_in_decades": 1.5}]}, {"of": "Backwards from the path's end over the saddle.", "rates": [{"celsius": 300, "log10_per_second": {"r²SCAN+rVV10": -4.6, "CCSD(T) on a cluster": -6.7, "HSE06-D3(BJ)": -4.7, "rev-vdW-DF2": -2.8, "RPBE": -2.7, "ωB97M-V": -6.2}, "spread_in_decades": 3.9}, {"celsius": 400, "log10_per_second": {"r²SCAN+rVV10": -1.9, "CCSD(T) on a cluster": -3.7, "HSE06-D3(BJ)": -2.1, "rev-vdW-DF2": -0.4, "RPBE": -0.3, "ωB97M-V": -3.3}, "spread_in_decades": 3.3}, {"celsius": 500, "log10_per_second": {"r²SCAN+rVV10": 0.0, "CCSD(T) on a cluster": -1.5, "HSE06-D3(BJ)": -0.1, "rev-vdW-DF2": 1.4, "RPBE": 1.5, "ωB97M-V": -1.1}, "spread_in_decades": 2.9}]}]}, "states": {"about": "All of these are r²SCAN+rVV10's, unless a key names another method. An atom's number is its place in the cell, and a bonded neighbour is any atom within about 1.3 times the sum of the covalent radii, which at a saddle can be a mere contact. Energies count from the surface before the step, with any arriving gas far away. An imaginary wavenumber is from DFT's curvature along a direction that the optimiser's model gave, so its size is a lower limit. Stiff vibrations are the harmonic ones above 1300 cm⁻¹, of the atoms around the reacting bonds alone. Bader's charges are left out where their basins were doubtful, and on a slab with covalent bonds between like atoms, where their signs can mislead. Löwdin's are on another scale, and are too positive by the electrons that their orbitals miss, as their mean shows. A slab's gap and edges are those of the whole thin slab at its k-points, surface states and underside included, so they aren't the material's own. Those points omit Γ, so they can overstate even the slab's gap, and serve only to compare states. Where a molecule has no bound empty level, its LUMO is a state of its box. The dipole is the whole cell's, and is positive where its positive end is on top.", "in_order": [{"state": "the surface before the step", "is": "a minimum", "lengths_Å": {"Ge11–H159": 1.54}, "stiff_vibrations_per_cm": [2048, 2054], "bonded_neighbours_Å": {"Ge11": "H159 1.54, Ge23 2.45, Ge27 2.45, Ge12 2.50", "H159": "Ge11 1.54"}, "loewdin_charges_e": {"Ge11": 0.1, "H159": -0.02, "mean of all atoms": 0.03}, "gap_eV": {"r²SCAN+rVV10": 1.78, "HSE06-D3(BJ)": 2.17}, "band_edges_from_the_vacuum_eV": {"r²SCAN+rVV10": {"highest_filled": -5.12, "lowest_empty": -3.34}, "HSE06-D3(BJ)": {"highest_filled": -5.29, "lowest_empty": -3.12}}, "dipole_e_Å": 0.2}, {"state": "the arriving gas", "is": "a molecule of SiCl₂", "bonded_neighbours_Å": {"Si161": "Cl162 2.08, Cl163 2.08"}, "loewdin_charges_e": {"Si161": 0.6, "mean of all atoms": 0.06}, "homo_lumo_gap_eV": {"r²SCAN+rVV10": 3.3, "HSE06-D3(BJ)": 4.12}}, {"state": "the adsorbed complex", "is": "a minimum off the path, the lowest that was found with the gas whole, which may lie at another site", "energy_eV": -0.73, "lengths_Å": {"Si161–H159": 1.76, "Si161–Ge11": 3.29}, "stiff_vibrations_per_cm": [1517, 2055], "bonded_neighbours_Å": {"Ge11": "H159 1.65, Ge27 2.44, Ge23 2.44, Ge12 2.49", "H159": "Ge11 1.65, Si161 1.76", "Si161": "H159 1.76, Cl162 2.13, Cl163 2.13"}, "loewdin_charges_e": {"Ge11": 0.19, "H159": -0.08, "Si161": 0.52, "mean of all atoms": 0.03}, "gap_eV": {"r²SCAN+rVV10": 1.78, "HSE06-D3(BJ)": 2.17}, "dipole_e_Å": 0.01}, {"state": "the path's start", "is": "a minimum", "energy_eV": -0.66, "lengths_Å": {"Si161–Ge11": 3.0, "Si161–H159": 2.31, "Ge11–H159": 1.56}}, {"state": "the saddle", "is": "a saddle", "energy_eV": -0.1, "lengths_Å": {"Si161–Ge11": 2.43, "Si161–H159": 1.64, "Ge11–H159": 1.99}, "angles_deg": {"H159–Ge11–Si161": 42, "Ge11–H159–Si161": 84}, "imaginary_wavenumber_per_cm": 413, "stiff_vibrations_per_cm": [1516, 2044], "bonded_neighbours_Å": {"Ge11": "Si161 2.43, Ge23 2.44, Ge27 2.44, Ge12 2.58", "H159": "Si161 1.64", "Si161": "H159 1.64, Cl162 2.08, Cl163 2.08, Ge11 2.43"}, "loewdin_charges_e": {"Ge11": 0.15, "H159": -0.03, "Si161": 0.5, "mean of all atoms": 0.03}, "gap_eV": {"r²SCAN+rVV10": 1.43, "HSE06-D3(BJ)": 1.86}, "dipole_e_Å": -0.15}, {"state": "the path's end", "is": "a minimum", "energy_eV": -2.2, "lengths_Å": {"Si161–Ge11": 2.38, "Si161–H159": 1.48, "Ge11–H159": 3.34}, "stiff_vibrations_per_cm": [2048, 2227], "bonded_neighbours_Å": {"Ge11": "Si161 2.38, Ge23 2.45, Ge27 2.45, Ge12 2.51", "H159": "Si161 1.48", "Si161": "H159 1.48, Cl163 2.06, Cl162 2.06, Ge11 2.38"}, "loewdin_charges_e": {"Ge11": -0.07, "H159": -0.07, "Si161": 0.81, "mean of all atoms": 0.03}, "gap_eV": {"r²SCAN+rVV10": 1.77, "HSE06-D3(BJ)": 2.16}, "dipole_e_Å": 0.14}]}, "structures": {"about": "Positions in Å of the reacting groups and the atoms that hold them, with the vacuum along +z. The slab is periodic in its plane, so two bonded atoms may be printed a cell apart. The minima and saddles are r²SCAN+rVV10's.", "the path's start": "Ge11 8.79 8.00 15.28; Ge12 11.30 8.00 15.32; Ge23 8.12 5.98 14.07; Ge27 8.12 10.02 14.07; H159 8.31 8.00 16.77; Si161 6.02 8.00 16.42; Cl162 6.01 6.35 17.73; Cl163 6.01 9.64 17.73", "the saddle": "Ge11 8.61 8.00 15.17; Ge12 11.18 8.00 15.36; Ge23 8.10 5.92 14.00; Ge27 8.10 10.09 14.00; H159 8.44 8.01 17.15; Si161 6.83 8.00 16.82; Cl162 6.42 6.32 17.99; Cl163 6.41 9.70 17.96", "the path's end": "Ge11 8.73 8.00 15.31; Ge12 11.24 8.00 15.34; Ge23 8.12 5.99 14.05; Ge27 8.12 10.01 14.06; H159 8.38 7.99 18.63; Si161 7.57 8.00 17.39; Cl162 6.34 6.34 17.48; Cl163 6.36 9.66 17.49"}, "run_times": ["relaxations with the learned potential PET-MAD and D3(BJ) (160 atoms): 31 s on 8 vCPUs (AMD EPYC).", "search for the step's paths with the learned potential PET-MAD and D3(BJ) (163 atoms): 2,831 s on 16 vCPUs (AMD EPYC).", "r²SCAN+rVV10 relaxation in our DFT code, with the learned potential PET-MAD choosing the steps, 4 runs (160 to 163 atoms): 91 to 212 s each on 16 vCPUs (AMD EPYC).", "r²SCAN+rVV10 single point in our DFT code, with a search for lower electronic states, 7 runs (160 to 163 atoms): 205 to 993 s each on 16 vCPUs (AMD EPYC, Intel Xeon).", "r²SCAN+rVV10 relaxation of a molecule in our DFT code, with the learned potential PET-MAD choosing the steps (3 atoms): 15 s on 8 vCPUs (AMD EPYC).", "r²SCAN+rVV10 single point of a molecule in our DFT code, with a search for lower electronic states (3 atoms): 24 s on 8 vCPUs (AMD EPYC).", "r²SCAN+rVV10 search for saddles and their ends in our DFT code, with the learned potential PET-MAD choosing the steps (163 atoms): 2,830 s on 16 vCPUs (AMD EPYC).", "rev-vdW-DF2 single point of a molecule in our DFT code, with a search for lower electronic states (3 atoms): 11 s on 8 vCPUs (AMD EPYC).", "RPBE single point of a molecule in our DFT code, with a search for lower electronic states (3 atoms): 6 s on 8 vCPUs (AMD EPYC).", "HSE06-D3(BJ) single point of a molecule in our DFT code, with a search for lower electronic states (3 atoms): 16 s on 8 vCPUs (AMD EPYC).", "ωB97M-V single point of a molecule in our DFT code, with a search for lower electronic states (3 atoms): 31 s on 8 vCPUs (AMD EPYC).", "rev-vdW-DF2 single point in our DFT code, with a search for lower electronic states (160 atoms): 126 s on 16 vCPUs (AMD EPYC).", "RPBE single point in our DFT code, with a search for lower electronic states (160 atoms): 119 s on 16 vCPUs (AMD EPYC).", "HSE06-D3(BJ) single point in our DFT code, with a search for lower electronic states (160 atoms): 37 s on one H100.", "ωB97M-V single point in our DFT code, with a search for lower electronic states (160 atoms): 107 s on one H200.", "rev-vdW-DF2 single points on 3 structures in our DFT code, with a search for lower electronic states (163 atoms): 637 s on 16 vCPUs (Intel Xeon).", "RPBE single points on 3 structures in our DFT code, with a search for lower electronic states (163 atoms): 546 s on 16 vCPUs (AMD EPYC).", "a run of our DFT code that needed more memory, 2 runs (163 atoms): 888 to 1,598 s each on 16 vCPUs (AMD EPYC, Intel Xeon).", "HSE06-D3(BJ) single points on 3 structures in our DFT code, with a search for lower electronic states (163 atoms): 8,096 s on 32 vCPUs (Intel Xeon).", "ωB97M-V single points on 3 structures in our DFT code, with a search for lower electronic states (163 atoms): 9,820 s on 32 vCPUs (AMD EPYC).", "r²SCAN+rVV10 force constants by finite differences in our DFT code, 4 runs (160 to 163 atoms): 711 to 4,129 s each on 16 vCPUs (AMD EPYC, Intel Xeon).", "r²SCAN+rVV10 force constants by finite differences in our DFT code (3 atoms): 42 s on 8 vCPUs (AMD EPYC).", "single points of a molecule or a capped cluster in HSE06-D3(BJ), ωB97M-V, r²SCAN+rVV10, in a triple-zeta basis, in our DFT code, 5 runs (3 to 17 atoms): 6 to 135 s each on 8 vCPUs (AMD EPYC, Intel Xeon).", "CCSD(T) of a molecule or a capped cluster in a triple-zeta basis, with MP2 in a quadruple-zeta one, in our DFT code (14 atoms): 151 s on 16 vCPUs (Intel Xeon).", "CCSD(T) of a molecule or a capped cluster in a triple-zeta basis, with MP2 in a quadruple-zeta one, in our DFT code (3 atoms): 19 s on 8 vCPUs (Intel Xeon).", "CCSD(T) of a molecule or a capped cluster in a triple-zeta basis, with MP2 in a quadruple-zeta one, in our DFT code, 3 runs (17 atoms): 54 to 147 s each on 32 vCPUs (AMD EPYC 9755, Intel Xeon)."]}